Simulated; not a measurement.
{"formula": "VCuZn6", "space_group": "P4/mmm", "property": "Bader charges", "method": {"name": "r²SCAN, with Bader's analysis of the density", "program": "our DFT code", "known_error": "In our tests on over 100 crystals, our DFT code's and VASP's mean charges of an element differed by 0.01 e in the median, and by about 0.3 e at most, in perchlorates, where our DFT code's match a calculation with all the electrons."}, "notes": ["Sites are numbered by element in the order of the structure's list, and are given only where an element's atoms differ by 0.05 e or more.", "A Bader charge is not an oxidation state: in a salt it's usually smaller, and in an alloy it also counts how the atoms share the space.", "Our own script averages the atoms' charges, and gives any maximum of the density on a bond between two like atoms of a non-metal or metalloid to those atoms.", "Electrons between the atoms, as in an electride, count as an atom's unless the density has a maximum there.", "The remaining notes are on the crystal's structure and ground state.", "r²SCAN can give a metal moments that are too large, or that the real one lacks, and can choose the wrong order."], "caution": "The crystal's structure or ground state is in some doubt; see the notes after the results.", "structure": {"cell": {"a": 3.815, "c": 7.528}, "sites": [["V", "1a", 0, 0, 0], ["Cu", "1b", 0, 0, 0.5], ["Zn", "1c", 0.5, 0.5, 0], ["Zn", "1d", 0.5, 0.5, 0.5], ["Zn", "4i", 0, 0.5, 0.2587]], "relaxed_in": "r²SCAN", "starting_structure": "a calculated one from the Alexandria database"}, "values": {"mean_charges_e": {"V": 0.83, "Cu": -0.17, "Zn": -0.11}, "charges_of_unlike_sites_e": {"Zn1": -0.26, "Zn2": 0.0, "Zn3": -0.1}, "mean_basin_volumes_Å3": {"V": 12.0, "Cu": 13.3, "Zn": 14.0}}, "ground_state": {"method": "r²SCAN", "program": "our DFT code", "energy_above_hull_meV_per_atom": 59, "magnetic_order": "antiferromagnetic"}, "notes_on_the_results": {"notes": ["The remaining notes are on the crystal's structure and ground state.", "In its magnetic order, a distortion strains the crystal by up to 0.6%, which is averaged out in the structure that is given."]}, "run_times": {"this_property": ["Our DFT code, r²SCAN single point with Bader charges (16 atoms, 400 k-points, spin-polarised): 35 s on 16 vCPUs (AMD EPYC)."]}}